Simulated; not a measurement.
{"formula": "Pd2SnGe", "space_group": "P2_1/m", "property": "band gap", "method": {"name": "HSE06, without phonons or spin–orbit coupling", "program": "dft", "known_error": "In our tests HSE06 closed several narrow gaps, of up to 0.3 eV, and an optical one of 0.75 eV. A zero can also be false where the real crystal has a lower symmetry."}, "values": {"band_gap_eV": 0.0, "band_gap_with_spin_orbit_eV": null}, "structure": {"cell": {"a": 5.958, "b": 3.739, "c": 6.428, "beta": 90.39}, "sites": [["Pd", "2e", 0.0032, 0.25, 0.2152], ["Pd", "2e", 0.4876, 0.25, 0.3221], ["Sn", "2e", 0.3042, 0.25, 0.9116], ["Ge", "2e", 0.8057, 0.25, 0.579]], "relaxed_in": "r²SCAN", "starting_structure": "a calculated one from the Open Quantum Materials Database"}, "ground_state": {"method": "r²SCAN", "program": "dft", "energy_above_hull_meV_per_atom": 16, "band_gap_eV": 0.0, "band_gap_with_spin_orbit_eV": 0.0, "magnetic_order": "none"}, "notes_on_the_results": {"notes": ["HSE06 with spin–orbit coupling wasn't run, since so plain a metal would have no gap with it either.", "The remaining notes are on the crystal's structure and ground state.", "Another structure of this formula, one from Alexandria in space group P2_1/c, lies 10 meV per atom below the crystal."]}, "run_times": {"this_property": ["HSE06 single point with band energies (8 atoms, 108 k-points, bands at 7 k-points): 40 s on 16 vCPUs (Intel Xeon)."]}}